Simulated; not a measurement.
{"series": "Scattering at CuAl2(110), ending in Al that lies 1.35 Å above the next layer, of Al (cut 1), with adsorbed oxygen", "what_changes": "its amount", "about": "These values are gathered from the members' own records, and the series may have further members that aren't given here. A pair of members is compared in the methods that have both. The methods disagree on it if two put it in opposite orders, each by more than any stated margin, and it's otherwise too close to tell if one is within that margin. Signs are counted likewise. A percentage is null where the mean size is within the margin. Agreement between methods doesn't show that they're right.", "quantities": [{"quantity": "drift_lost", "methods_and_checks": ["Plane-wave PAW DFT in the DFT code gave the probabilities with which the face reflects each Bloch state at the Fermi level of a half-infinite crystal into each other one. Boltzmann's equation then gave what that costs a current along the face, with the crystal's own band velocities and one mean free path for all states. Nothing is fitted. Structures were relaxed in r²SCAN (with rVV10 under a sheet), in cells about 1 nm wide, but for steps and ordered layers. A learned potential first relaxed any defects and roughness, and annealed or melted any cover that was laid at random, which may have ordered. All methods share those structures. Faces and their endings were chosen by their geometry, and not by their energies. drift_lost is 0 for a face that keeps every electron's velocity along it, and 1 for a diffuse one, and it passes 1 where electrons are turned back. One minus it is the specularity that gives a thick film the same resistivity under Fuchs' boundary condition on this crystal's own Fermi surface. That isn't the one that the free-electron formula would fit, nor the share that keeps its wavevector. The added resistivity times the thickness is for one such face on a film that is much thicker than the mean free path, and doesn't depend on that path. Both are means over the current's directions in the face, unless one is named. A point defect's cross-section is the rise in drift_lost over the flat bare face's, times the area for each defect. The atoms are frozen. Left out are roughness on scales beyond the cell, any conduction by surface states or by a covering layer itself, collisions while an electron lingers at the face, and a thin film's own quantised bands. This method missed its lab check. The main method differed from 14 measured rises in resistivity of thin single-crystal films, of 6 elemental metals, by a factor of 1.8 on average (all too low), with a guessed roughness or cover and the other face diffuse. In the one magnet it was over fourfold too low. It differed from 12 measured effects of covering or roughening a face by a factor of 2.0 on average, and on differences between one metal's covers did hardly better than predicting none. Nearly all of those measurements are from one laboratory. No compound has a firm check. Earlier calculations of scattering at faces missed too. For adsorbates in eight small cells, a cutoff of 570 eV, a thicker slab and a denser self-consistent mesh each moved drift_lost by at most 1.5%, four times the summed k-points by at most 3% (but one bare face's by 7%), and a deeper and finer relaxation by at most 6%. Cells 1.5 times as wide moved it by at most 3% for four rough faces and by +13% for an oxidised one, and raised four lone adsorbates' cross-sections by 0 to 23%. A smearing of 0.2 eV can itself change a face's reflections. Quantum wave packets, in tight-binding models fitted to DFT, were run on wide unrelaxed films 4 to 10 nm thick, with a lifetime of 15 fs. Their rise over the bulk's resistivity was the following multiple of this model's for the same finite film: 1.07 to 1.4 for rough Cu(111) and Cu(100), 1.4 to 1.6 for rough Rh(111), 1.6 to 2.4 for rough Mo(100), 0.8 to 0.9 for flat Cu(111), 1.2 to 1.3 for flat Rh(111), and 1.6 to 1.9 for flat Mo(100). On flat Cu(100) they gave a rise of 2 to 4%, where this model gives under 0.5%."], "members": [{"member": "flat and bare", "r²SCAN": 0.386, "PBEsol": 0.377, "LAK": 0.391}, {"member": "one adsorbed O in the cell", "note": "It has one in each 163 Å².", "r²SCAN": 0.554, "PBEsol": 0.536, "LAK": 0.559}, {"member": "about 4 O atoms on each nm², laid at random and annealed", "r²SCAN": 0.863, "PBEsol": 0.854, "LAK": 0.859}, {"member": "about 8 O atoms on each nm², laid at random and annealed", "r²SCAN": 0.759, "PBEsol": 0.75, "LAK": 0.763}, {"member": "about 16 O atoms on each nm², laid at random and annealed", "note": "Its two samples' drift_lost differs by 0.16.", "r²SCAN": 0.708, "PBEsol": 0.702, "LAK": 0.713}], "agreement": {"margin": 0.02, "all methods": {"on_each_member's_sign": {"agree": 5, "disagree": 0}, "on_each_pair's_order": {"agree": 10, "disagree": 0}}, "PBEsol against r²SCAN": {"on_each_member's_sign": {"agree": 5, "disagree": 0}, "on_each_pair's_order": {"agree": 10, "disagree": 0}, "mean_difference": -0.0102, "mean_absolute_difference_as_percent_of_the_mean_size": 1.6, "mean_absolute_difference_in_changes_between_members_as_percent_of_their_mean_size": 2.1}, "LAK against r²SCAN": {"on_each_member's_sign": {"agree": 5, "disagree": 0}, "on_each_pair's_order": {"agree": 10, "disagree": 0}, "mean_difference": 0.003, "mean_absolute_difference_as_percent_of_the_mean_size": 0.7, "mean_absolute_difference_in_changes_between_members_as_percent_of_their_mean_size": 1.6}}}]}